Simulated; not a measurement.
{"formula": "NaBS2", "space_group": "R-3c", "property": "band gap under pressure", "method": {"name": "r²SCAN, from cells of slightly less and more volume with the shape and atoms relaxed, at 0 K", "program": "dft", "known_error": "In our tests of r²SCAN on nine mostly stiff crystals without moments, the gap's dE/d ln V was on average 1.0 eV from the measured one and its dE/dP 7 meV per GPa, though a soft crystal's error per GPa can be many times that."}, "notes": ["The remaining notes are on the crystal's structure and ground state.", "The gap in r²SCAN is typically 20 to 30% too narrow, by our tests."], "structure": {"cell": {"a": 15.09, "c": 7.475}, "sites": [["Na", "18e", 0.4624, 0, 0.25], ["B", "18e", 0.1182, 0, 0.25], ["S", "18e", 0.2354, 0, 0.25], ["S", "18e", 0.8764, 0, 0.25]], "relaxed_in": "r²SCAN", "starting_structure": "a measured one from the Crystallography Open Database"}, "values": {"gap_slope_with_pressure_meV_per_GPa": -120, "gap_slope_with_log_volume_eV": 2.54, "least_direct_gap_slope_with_log_volume_eV": 2.45, "hydrostatic_bulk_modulus_GPa": 21.2}, "ground_state": {"method": "r²SCAN", "program": "dft", "energy_above_hull_meV_per_atom": 3, "band_gap_eV": 2.84, "magnetic_order": "none"}, "notes_on_the_results": {"notes": ["With 2% less and more volume (steps of 0.02 in ln V), and the shape and atoms relaxed, the pressure changes by +0.46 and −0.39 GPa, which is a bulk modulus of 21.2 GPa. Each 1% of volume changes a by 0.24% and c by 0.53%.", "The r²SCAN gap changes by −50 meV when squeezed and by +52 meV when stretched, so dE/d ln V is 2.54 eV and dE/dP is −119.5 meV per GPa.", "The least direct gap changes by −48 meV when squeezed and by +50 meV when stretched, so its dE/d ln V is 2.45 eV and its dE/dP is −115.4 meV per GPa."]}, "run_times": {"this_property": ["r²SCAN relaxation in a fixed cell, 5 runs (24 atoms, 80 k-points): from 9 s (2 steps) to 13 s (4 steps) on 16 vCPUs (AMD EPYC), summing to 55 s.", "r²SCAN single point with band energies, 3 runs (24 atoms, 3×3×3 k-mesh, bands at 27 k-points): 8 to 9 s each on 16 vCPUs (AMD EPYC), summing to 26 s.", "Together these used 22 vCPU-minutes."]}}